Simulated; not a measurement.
{"formula": "K3CeP2", "space_group": "Ibam", "property": "orbital make-up of the electronic states", "method": {"name": "r²SCAN+rVV10, with Löwdin's projections of the states", "program": "our DFT code", "known_error": "In our tests on 61 crystals, our DFT code and VASP agreed within 0.05 eV on a centre and 1 point on a share nine times in ten, but another choice of orbitals often changes a share by 10 to 60% of itself, and typically moves a centre by 0.1 eV, or by 0.3 for an early metal's d and 0.7 for a metal's p."}, "notes": ["Our DFT code projects the states on free atoms' orbitals, made orthogonal by Löwdin's method, and our own script averages over energy, so counts and shares are approximate.", "A shell's centre is the mean energy of the middle 80% of its filled states, over all its element's atoms, and its marks are the means around their 10% and 90% points. Its count includes its share of the bonds, so a formally empty shell has one too.", "Energies are from the valence-band top, and states are counted down to −12 eV, or −17 for K 3p, Ce 5d and P 3p. A shell may have gaps between its marks, so its centre is a mean and needn't be a level. Weight in a distant band can pull a mark far out, and the centre too.", "The shares of the highest filled and the lowest empty state are means over any states that are degenerate with them. Those within 0.3 eV can differ, since a flatter band nearby can outweigh that state.", "The rest of the states lies in shells that aren't named, such as most elements' outer s, or in no orbital, as between the atoms. At the lowest empty state it is so large that the named shells are a poor description. Most metals' empty p shells aren't projected on, so their neighbours' counts and shares take in part of that weight.", "The d shell of Ce is wide enough to take in part of the neighbours' states, so its weight in the filled states can be too high.", "These states are calculated without spin–orbit coupling, which would split Ce 4f.", "The remaining notes are on the crystal's structure and ground state.", "r²SCAN leaves the 4f electron of trivalent Ce at the Fermi level, which can make an insulator a metal. A partly filled 4f shell has several states in r²SCAN, and a calculation can end in one that is up to 0.1 eV per atom above the lowest.", "In our tests on intermetallic compounds and pnictides of trivalent Ce, HSE06 narrowed the gap in over a third, and widened it in most others. So the gap in r²SCAN+rVV10 can be too wide as well as too narrow.", "r²SCAN+rVV10 can choose the wrong magnetic order, or give one to a crystal that really has none."], "values": {"filled_shells": {"K 3p": {"electrons_per_atom": 6.0, "centre_eV": -15.39, "lower_mark_eV": -15.6, "upper_mark_eV": -15.0}, "Ce 5d": {"electrons_per_atom": 2.1, "centre_eV": null, "lower_mark_eV": null, "upper_mark_eV": -1.4}, "Ce 4f": {"electrons_per_atom": 1.2, "centre_eV": -0.19, "lower_mark_eV": -1.6, "upper_mark_eV": 0.0}, "P 3p": {"electrons_per_atom": 4.3, "centre_eV": -1.63, "lower_mark_eV": -2.3, "upper_mark_eV": -1.1}}, "shares_within_0.3_eV_of_the_valence_band_top_percent": {"Ce 4f": 92, "P 3p": 1, "Ce 5d": 1, "the rest": 6}, "shares_within_0.3_eV_of_the_conduction_band_bottom_percent": {"Ce 4f": 82, "Ce 5d": 8, "P 3p": 2, "the rest": 8}, "shares_of_the_highest_filled_state_percent": {"Ce 4f": 93, "P 3p": 1, "Ce 5d": 1, "the rest": 5}, "shares_of_the_lowest_empty_state_percent": {"Ce 4f": 13, "P 3p": 2, "Ce 5d": 1, "the rest": 84}}, "structure": {"cell": {"a": 7.757, "b": 15.077, "c": 7.392}, "sites": [["K", "4a", 0, 0, 0.25], ["K", "8j", 0.2112, 0.3053, 0], ["Ce", "4b", 0.5, 0, 0.25], ["P", "8j", 0.1995, 0.5996, 0]], "relaxed_in": "r²SCAN+rVV10", "starting_structure": "a calculated one from the Open Quantum Materials Database"}, "ground_state": {"method": "r²SCAN+rVV10", "program": "our DFT code", "energy_above_hull_meV_per_atom": 94, "magnetic_order": "antiferromagnetic"}, "notes_on_the_results": {"notes": ["Part of Ce 5d lies far down, among the s bands, which pull its lower mark down to −8.3 eV, and can pull its centre too, which comes out at −2.48 eV, so neither is given as a value.", "The highest energy at which K 3p holds most of the states is −14.91 eV, and the next band begins 5.50 eV above that."]}, "run_times": {"this_property": ["Our DFT code, r²SCAN+rVV10 single point with density of states (12 atoms, 5×5×5 k-mesh, 9×9×9 k-mesh for the density of states, spin-polarised): 4.0 min on 16 vCPUs (Intel Xeon)."]}}